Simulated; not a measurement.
{"formula": "SrCaPtGa", "space_group": "Amm2", "property": "Bader charges", "method": {"name": "r²SCAN, with Bader's analysis of the density", "program": "our DFT code", "known_error": "In our tests on over 100 crystals, our DFT code's and VASP's mean charges of an element differed by 0.01 e in the median, and by about 0.3 e at most, in perchlorates, where our DFT code's match a calculation with all the electrons."}, "notes": ["A Bader charge is not an oxidation state: in a salt it's usually smaller, and in an alloy it also counts how the atoms share the space.", "Our own script averages the atoms' charges, and gives any maximum of the density on a bond between two like atoms of a non-metal or metalloid to those atoms.", "Electrons between the atoms, as in an electride, count as an atom's unless the density has a maximum there.", "The values leave out spin–orbit coupling."], "values": {"mean_charges_e": {"Sr": 1.32, "Ca": 1.35, "Pt": -1.89, "Ga": -0.77}, "mean_basin_volumes_Å3": {"Sr": 21.3, "Ca": 16.5, "Pt": 39.0, "Ga": 31.4}}, "structure": {"cell": {"a": 4.365, "b": 4.43, "c": 11.191}, "sites": [["Sr", "2a", 0, 0, 0], ["Ca", "2b", 0.5, 0, 0.284], ["Pt", "2b", 0.5, 0, 0.5965], ["Ga", "2a", 0, 0, 0.7061]], "relaxed_in": "r²SCAN", "starting_structure": "a calculated one from the Alexandria database"}, "ground_state": {"method": "r²SCAN", "program": "our DFT code", "energy_above_hull_meV_per_atom": 52, "magnetic_order": "none"}, "run_times": {"this_property": ["Our DFT code, r²SCAN single point with Bader charges (4 atoms, 1,944 k-points): 44 s on 4 vCPUs (AMD EPYC)."]}}